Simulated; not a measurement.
{"formula": "Cs2PaBr5F", "space_group": "I4mm", "property": "magnetic ground state among collinear orders", "method": {"name": "r²SCAN+rVV10", "program": "dft", "known_error": "On compounds of Ce, Yb and the actinides in our tests, it told rightly whether a magnet has a net moment or is an antiferromagnet in 29 of 41, and gave moments to 30 of 43 that have no magnetic order. Its competing phases and elements may have used any of our builds. Put on one zero, their energies agreed within 0.13 meV per atom in nine of ten, but about one magnetic run in fifty ended in another state."}, "notes": ["The moments are spins alone, and a site's is that within a sphere whose radius is about 0.4 of its atom's shortest bond.", "The values with spin–orbit coupling rest on a further run, with no atom moved and the spins started along c. All the others leave it out.", "Few compounds of Pa have been made, so a missing competing phase is likelier than usual.", "A partly filled 5f shell has several states in r²SCAN, and a calculation can end in one that is up to 0.1 eV per atom above the lowest, with another gap and another ranking of the magnetic orders.", "The moments on protactinium are the spins alone, without the orbital moment, which opposes the spin and is usually as large or larger. The real moments on protactinium, and their order, may be quite different, or they may vanish.", "r²SCAN puts the filled 5f levels of protactinium too high and the empty ones too low, so the real gap may be much wider than r²SCAN's, as it was by 1.5 to 2 eV in our tests of three dioxides.", "With spin–orbit coupling a gap in r²SCAN+rVV10 is usually too narrow, so it needn't be nearer the real one than the gap without."], "caution": "Some of these results are doubtful; see the notes after them.", "values": {"magnetic_order": "ferromagnetic", "kind_of_order_is_decided_in_this_method": false, "net_moment_μB_per_formula_unit": 1.0, "magnetisation_T": 0.036, "site_moments_μB": {"Pa": 0.76}, "with_spin_orbit": {"sizes_of_spin_moments_μB": {"Pa": 0.71}, "net_spin_moment_μB_per_formula_unit": 0.94}, "without_it_on_the_same_k_points": {"sizes_of_spin_moments_μB": {"Pa": 0.76}, "net_spin_moment_μB_per_formula_unit": 1.0}, "list_of_orders": [{"order": "spins opposed in half of the Pa–Pa pairs at 7.67 Å", "energy_meV_per_magnetic_atom": -0.1}, {"order": "spins opposed in all of the Pa–Pa pairs at 7.67 Å", "energy_meV_per_magnetic_atom": -0.1}, {"order": "parallel spins", "energy_meV_per_magnetic_atom": 0}, {"order": "no moments", "energy_meV_per_magnetic_atom": 597}]}, "structure": {"cell": {"a": 7.875, "c": 10.557}, "sites": [["Cs", "4b", 0, 0.5, 0], ["Pa", "2a", 0, 0, 0.245], ["Br", "2a", 0, 0, 0.5095], ["Br", "8c", 0.2534, 0.2534, 0.2509], ["F", "2a", 0, 0, 0.0477]], "relaxed_in": "r²SCAN+rVV10", "starting_structure": "a calculated one from the Alexandria database"}, "ground_state": {"method": "r²SCAN+rVV10", "program": "dft", "energy_above_hull_meV_per_atom": 39}, "notes_on_the_results": {"notes": ["By their coarse meshes of k-points, the list's energies can be several meV off.", "The magnetic order is undecided, since the lowest states are too close to rank with confidence. One of them has opposed spins and no net moment, and the values are for another. The spins lie 7.7 Å or more apart and hardly couple, so they would be paramagnetic at all but the lowest temperatures.", "No state is clearly lower than this one, of those found from four collinear starts. The list's distances and energies, per Pa, are from rougher runs with fewer k-points, on the structure relaxed from parallel spins. With the full k-points, and relaxed only where that promised a gain, the best other state lies 0.1 meV per Pa lower. That is so slight that parallel spins are shown by convention. The gap depends on the order: in r²SCAN+rVV10 and on the same k-points, another state, with opposed spins and no net moment, has a gap that is 0.06 eV wider. In the list, the state at +597 is a metal."]}}